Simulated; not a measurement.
{"formula": "YCoB2", "space_group": "Pnma", "property": "magnetic ground state among collinear orders", "method": {"name": "r²SCAN", "program": "dft", "known_error": "On insulators without a U in our tests, it told rightly whether a magnet has a net moment or is an antiferromagnet in 124 of 135, missed measured ordered moments by 0.4 μB on average, and gave an order to 9 of 22 that really have none. Its competing phases and elements may have used any of our builds. Put on one zero, their energies agreed within 0.13 meV per atom in nine of ten, but about one magnetic run in fifty ended in another state."}, "notes": ["The moments are spins alone, and a site's is that within a sphere whose radius is about 0.4 of its atom's shortest bond.", "r²SCAN puts the magnetic metals Cr, Fe and Co too low in energy beside many of their compounds, so one that has been made can seem unstable, most of all where that element is among its competing phases."], "caution": "Some of these results are doubtful; see the notes after them.", "values": {"magnetic_order": "antiferromagnetic", "kind_of_order_is_decided_in_this_method": true, "net_moment_μB_per_formula_unit": 0.0, "site_moments_μB": {"Co": [0.72, -0.72]}, "list_of_orders": [{"order": "the ground state's order (spins opposed in all of the Co–Co pairs at 3.96 Å)", "energy_meV_per_magnetic_atom": -2.4}, {"order": "no moments", "energy_meV_per_magnetic_atom": 0}]}, "structure": {"cell": {"a": 5.766, "b": 5.222, "c": 6.096}, "sites": [["Y", "4c", 0.0053, 0.25, 0.1571], ["Co", "4c", 0.1824, 0.25, 0.6805], ["B", "8d", 0.1251, 0.5884, 0.4576]], "relaxed_in": "r²SCAN", "starting_structure": "a calculated one from the Alexandria database"}, "ground_state": {"method": "r²SCAN", "program": "dft", "energy_above_hull_meV_per_atom": 77}, "notes_on_the_results": {"notes": ["By their coarse meshes of k-points, the list's energies can be several meV off.", "Spins are parallel out to 3.00 Å, and opposed in all of the Co–Co pairs at 4.01 Å and in all at 4.09 Å. The spins form alternating (010) layers, 2.6 Å apart.", "This is the lowest state found from 16 collinear starts. The list's distances and energies, per Co, are from rougher runs with fewer k-points, on the structure relaxed from parallel spins. With the two compared states relaxed and with the full k-points, this state lies 9.4 meV per Co below the state without moments.", "Calculated moments can open a gap as narrow as this crystal's in one that is really a metal, as r²SCAN's do in TaSe₂, though a real gap may also be wider."]}}